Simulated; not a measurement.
{"formula": "Bi2S3", "space_group": "C2/m", "property": "refractive index and optical absorption", "method": {"name": "r²SCAN+rVV10 by independent particles, moved to HSE06's gap, without excitons, local fields, phonons or spin–orbit coupling", "program": "dft", "known_error": "In our test on PbTe, whose gap spin–orbit coupling nearly closes, this method falsely made it a solar cell of 28% efficiency."}, "notes": ["If p, d or f levels of Bi form a band edge, spin–orbit coupling mixes them, which can brighten a weak or forbidden transition, though not one that parity forbids, and can shrink the spread between polarisations.", "The onsets share the error of HSE06's gap. In our tests on 56 compounds of Tl, Pb or Bi, HSE06 without spin–orbit coupling missed the measured gap by 0.5 eV on average, and was usually too wide.", "Coordinates of k are in the reciprocal axes of the conventional cell.", "The remaining notes are on the crystal's structure and ground state.", "The ground state's two gaps alone don't show whether spin–orbit coupling has inverted the bands.", "Without spin–orbit coupling, the gap in r²SCAN+rVV10 of a compound of Pb, Bi or Po can be far wider than the real one, as it is in PbTe and Bi₂Te₃.", "With spin–orbit coupling a gap in r²SCAN+rVV10 is usually too narrow, unless the bands are inverted, so it needn't be nearer the real one than the gap without."], "caution": "Some of these results are doubtful; see the notes after them.", "values": {"refractive_index_at_long_wavelengths": 3.47, "electronic_permittivity": 12.0, "refractive_index_at_589_nm": 4.32, "refractive_index_at_589_nm_by_polarisation": {"along b": 4.22, "perpendicular to the ab plane": 4.28, "along a": 4.46}, "birefringence_at_long_wavelengths": 0.132, "birefringence_at_589_nm": 0.236, "abbe_number": null, "onset_of_direct_absorption_at_1_per_μm_eV": 1.81, "onset_above_band_gap_eV": 0.63, "onset_of_direct_absorption_at_10_per_μm_eV": 2.32, "direct_absorption_at_589_nm_per_μm": 5.0, "efficiency_of_an_ideal_solar_cell_0.5_μm_thick_by_direct_absorption_percent": 18.0}, "measured": ["Measured on Bi2S3 (orthorhombic, Pnma): electronic permittivity 10.9."], "structure": {"cell": {"a": 17.387, "b": 4.026, "c": 11.217, "beta": 95.25}, "sites": [["Bi", "4i", 0.1507, 0, 0.467], ["Bi", "4i", 0.1637, 0, 0.0784], ["Bi", "4i", 0.4804, 0, 0.202], ["S", "2a", 0, 0, 0], ["S", "4i", 0.0321, 0, 0.6459], ["S", "4i", 0.2947, 0, 0.3913], ["S", "4i", 0.3234, 0, 0.0865], ["S", "4i", 0.3633, 0, 0.7447]], "relaxed_in": "r²SCAN+rVV10", "starting_structure": "a calculated one from the Alexandria database"}, "ground_state": {"method": "r²SCAN+rVV10", "program": "dft", "energy_above_hull_meV_per_atom": 32, "magnetic_order": "none"}, "notes_on_the_results": {"notes": ["Spin–orbit coupling takes much of HSE06's gap, so this spectrum, which lacks it, may be far from the real one.", "Every transition is moved up by 0.30 eV, which makes the least direct gap 1.29 eV, as in HSE06. The band gap in HSE06 is 1.17 eV, and without phonons nothing is absorbed between the two.", "The transition across r²SCAN+rVV10's least direct gap, at the zone-boundary point k = (1, 0, 0), is weak: its Kane energy 2|p|²/m is 0.23 eV, as a mean over polarisations. The first transition at that point whose mean Kane energy is 1 eV or more lies 1.21 eV higher.", "Direct absorption that is under 1 per μm, but can still matter in a thick piece, begins at the least direct gap of 1.29 eV.", "Some polarisation reaches 1 per μm at 1.75 eV, and at 2.07 eV all of them do, a spread of 0.33 eV. The first polarisation lies at 14° from a and the last along b, 90° apart.", "Up to 8 eV, the mean ε₂, smoothed, has a peak of 24 at 3.4 eV.", "Light of 589 nm lies above the direct gap, so the index there is the real part of a complex one, which we haven't tested and which can change fast with the wavelength. The mean index rises by 0.6692 from 656 to 486 nm, for an Abbe number of 5.0, which doesn't count, since the crystal absorbs at or near those wavelengths.", "Sunlight (AM1.5G) offers 41.4 mA/cm² above the band gap of 1.17 eV, of which a film 500 nm thick on a mirror, with no reflection at its front, absorbs 22.7 by direct transitions. With only the radiative loss of a perfect absorber with that gap, a film's efficiency would be 18.0%.", "Spin–orbit coupling, which is left out, narrows the least direct gap by 0.55 eV, and may move the onsets by as much. The absorption at 589 nm could then be much stronger. A solar cell's efficiency could be far from this one.", "The remaining notes are on the crystal's structure and ground state.", "The crystal lies 32 meV per atom above another structure of this formula, a measured one (COD 9003474) in space group Pnma."]}, "run_times": {"this_property": ["HSE06 single point with band energies (15 atoms, 60 k-points, bands at 3 k-points): 34 s on 32 vCPUs (AMD EPYC).", "r²SCAN+rVV10 single point with independent-particle optics (15 atoms, 60 k-points, 71 empty bands): 9.9 min on 4 vCPUs (AMD EPYC).", "r²SCAN+rVV10 single point with independent-particle optics (15 atoms, 60 k-points, 1 k-point for the optics, 23 empty bands): 18 s on 16 vCPUs (AMD EPYC).", "Together these used 63 vCPU-minutes."]}}